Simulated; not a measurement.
{"formula": "MgSe", "space_group": "Fm-3m", "property": "point defect", "of": {"defect": "O on Se's site"}, "method": {"name": "DD-RSH-CAM supercell at one k-point, with the atoms held where r²SCAN left them after a search in PBEsol, and corrected for its size", "program": "VASP 6.6.1, with our DFT code for the band gap and the permittivities, and pydefect 0.10.1 for the correction", "known_error": "This sort of defect wasn't checked systematically, but donors' levels deeper than 0.1 eV were 0.4 eV from measured ones on average, and anion vacancies' 0.2 eV."}, "notes": ["The remaining notes are on the crystal's structure and ground state.", "A real form can lie above another if it is made at high pressure or temperature. DFT can also misrank two forms, as r²SCAN puts rutile above anatase, and hcp Co above bcc.", "The gap in r²SCAN is typically 20 to 30% too narrow, by our tests."], "caution": "Some of these results are doubtful; see the notes after them.", "structure": {"cell": {"a": 5.473}, "sites": [["Mg", "4a", 0, 0, 0], ["Se", "4b", 0.5, 0.5, 0.5]], "relaxed_in": "r²SCAN", "starting_structure": "a measured one from the Crystallography Open Database"}, "values": {"host_band_gap_eV": 3.09, "stable_charges": [2, 0], "transition_levels": [{"charges": "+2/0", "above_valence_band_eV": 0.26, "below_conduction_band_eV": 2.83}]}, "ground_state": {"method": "r²SCAN", "program": "our DFT code", "energy_above_hull_meV_per_atom": 11, "magnetic_order": "none"}, "notes_on_the_results": {"notes": ["Charges from +2 to −2 were calculated, in a supercell of 54 atoms whose images lie 11.6 Å apart. There, at one mean-value k-point, away from Γ, VASP relaxed 15 defect structures with PBEsol, and then, with r²SCAN, the best at each charge that the defect held. A relaxation stops, often at its first step in the second functional, once it is predicted to gain under 4 meV more in the first or 8 meV in the second, and that gain is counted. One that runs out of steps may have up to 50 meV left. The size correction (after Kumagai and Oba) uses a static permittivity of 17.2.", "VASP then ran DD-RSH-CAM on three of the defect's structures and on the perfect cell, with the atoms held. Those are the states that were stable in r²SCAN or might become so, and the hybrid hasn't tested any other charge. The valence-band top is the perfect cell's highest level, moved by r²SCAN's step from its k-point to the true top, and the gap of 3.1 eV is DD-RSH-CAM's by our DFT code. DD-RSH-CAM's share of exact exchange falls from 100% at short range to 17% at long range, which is the inverse of the crystal's electronic permittivity, and is half way between at 0.4 Å.", "As the Fermi level rises through the gap, the defect's charge goes from +2 to 0. (+2/0) lies 0.26 eV above the valence-band top and 2.83 eV below the conduction-band bottom. It takes more than one electron at once (negative U), and there the charge +1 lies at most 0.26 eV higher (as 0 with a free hole). No negative state was found to be stable in the gap (though the crossing (0/−1) lies only 0.27 eV inside the conduction band).", "Counting from the valence-band top, the study from r²SCAN's energies, in HSE06's gap of 2.7 eV, has no level in the gap.", "At a charge of 0, it has 4 Mg at 2.10 Å, where Se had 6 Mg at 2.74 Å (of which 2 Mg are now 3.47 Å away), and lies 0.6 Å off the site, and 2 Mg atoms have moved 0.7 Å towards the defect's site. At a charge of +2, it has 1 Se at 1.89 Å and 2 Mg at 2.00 Å, where Se had 6 Mg at 2.74 Å (of which 4 Mg are now 3.68 to 4.87 Å away), and lies 2.2 Å off the site.", "At a charge of +2, DD-RSH-CAM leaves a force of 1.0 eV/Å, net of any in the perfect cell, on an atom, so that state might gain up to some tenths of an eV by relaxing.", "That near the valence-band top, and at so high a charge, (+2/0) may not lie in the gap at all, given the error of the correction for the cell's size.", "At a charge of +2 it has moved so far that it is really an interstitial beside a vacancy. An electron that might trap itself beside it wasn't sought. Only the nearest neighbours are listed, so longer bonds may be left out.", "The remaining notes are on the crystal's structure and ground state.", "The crystal lies 11 meV per atom above another structure of this formula, one from the Materials Project in space group P6_3mc."]}, "run_times": {"this_property": ["Our DFT code, r²SCAN DFPT permittivity and Born charges with their ground state (2 atoms, 6×6×6 k-mesh, further k-points of its own for the field's response): 7 s on 4 vCPUs (AMD EPYC).", "Our DFT code, RPA@r²SCAN dielectric matrix at one q-point with its ground state (2 atoms, 2×2×2 k-mesh, 368 empty bands, 150 eV screening cutoff): 2 s on 4 vCPUs (AMD EPYC).", "Our DFT code, DD-RSH-CAM single point (2 atoms, 6×6×6 k-mesh): 4 s on 16 vCPUs (AMD EPYC).", "Our DFT code, DD-RSH-CAM's screened stand-in single point with band energies (2 atoms, 6×6×6 k-mesh, bands at 1 k-point): 5 s on 16 vCPUs (AMD EPYC).", "Our DFT code, r²SCAN single point (2 atoms, 6×6×6 k-mesh): 4 s on 4 vCPUs (AMD EPYC).", "Our DFT code, HSE06 single point with band energies (2 atoms, 6×6×6 k-mesh, bands at 1 k-point): 6 s on 16 vCPUs (AMD EPYC).", "Our DFT code, r²SCAN single point with band energies (2 atoms, 432 k-points, bands at 4 k-points): 6 s on 4 vCPUs (AMD EPYC).", "Our DFT code, r²SCAN DFPT Γ-point phonons, permittivity and Born charges with their ground state (2 atoms, 6×6×6 k-mesh, further k-points of its own for the field's response): 9 s on 4 vCPUs (Intel Xeon).", "pydefect, finite-size charge corrections, 22 runs: 2 to 5 s each on 4 vCPUs, summing to 65 s.", "Its runs, timed or not, include those on the perfect crystal, and the semilocal search for the defect's structures."]}}